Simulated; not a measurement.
{"step": "CCC* → C2* + C*", "face": "CoSi(100)", "about": "Part of a survey of atoms and small clusters of C, B, Si and P, some with N or O, which a precursor or co-reactant might leave in the thermal atomic layer deposition of CoSi on itself. The slab was cut from the crystal at rev-vdW-DF2's lattice (a = 4.419 Å), and is 7.5 Å thick, with its lowest 50% of atoms held and Co and Si outermost. In rev-vdW-DF2 it had the lowest surface energy, by only 1 to 3%, of 29 endings of 6 low-index faces that aren't polar, each in its smallest cell, at chemical potentials midway between those of the film's equilibria with its two neighbouring solids. In rev-vdW-DF2's tests of this slab with Cl, CO and an adatom, a finer k-mesh than the energies' moved an energy of adsorption by up to 0.008 eV (0.5%), a wider cell (where the site was the same) by 0.005 eV (0.3%), and more held layers by 0.01 eV (0.7%), where the percentages are of those energies' mean size. The clean slab has no moment in rev-vdW-DF2, but r²SCAN+rVV10 has a magnetic state that is 20 meV an atom lower, which isn't used.", "method": "Plane-wave PAW DFT in our DFT code. rev-vdW-DF2 made the structures and vibrations, from starts that learned potentials proposed, and r²SCAN+rVV10, optB88-vdW and RPBE are single points on those structures. optB88-vdW is close kin to rev-vdW-DF2, so their agreement shows little, and RPBE has no dispersion, so it binds large fragments too weakly. A star marks what is adsorbed. Each fragment is alone in its cell on a clean face, where a film that grows is crowded and rough. Energies are electronic, with no zero-point energy unless they say so. The slab is Co48Si48, with its lowest 48 atoms held, in a cell of 1.17 nm² by 22.5 Å, with a dipole correction. Its k-mesh is 2×2 shifted for structures and 3×3 for energies, which are extrapolated from a Gaussian smearing of 0.2 eV. Each energy had a search for lower electronic states. rev-vdW-DF2's also tested for a magnet, and the other methods have spin only where it found one. Wavenumbers are with the slab held still, so by the reduced mass the stretch of a bond to one of its atoms is too low, by up to about half where that atom is much the lighter. Reactants and products are each at their lowest found, and apart, from runs that aren't among those timed here. Atoms count as bonded within 1.22 times the sum of their covalent radii plus 0.1 Å, and hollows of different stacking aren't told apart.", "search": "The learned potential PET-MAD began 18 scans and 40 guesses with the bonds half made, and refined the lowest, which it also tried at 24 other places. Another learned potential climbed from 32 copies of the lowest tops. DFT tried 2 of the lowest paths, and a lower one may exist. Moves between sites and conformers are taken to be faster than the step. One calculator jumped between all these structures, which is the likely cause of any warning on its trajectory's energy.", "known_errors": ["Against 15 barriers of small molecules on Ru, Rh, Ir and NiAl, derived from measurements (three are those of functionals that match molecular beams, one of them RPBE), the mean absolute error was 0.41 eV (46% of the mean size) in rev-vdW-DF2, 0.50 (55%) in r²SCAN+rVV10, 0.35 (39%) in optB88-vdW and 0.16 (18%) in RPBE. On average rev-vdW-DF2 put the 7 from the gas 0.56 eV (77%) too low, the 5 splittings on the surface 0.29 eV (31%) too low and the 3 recombinations 0.28 eV (22%) too high. In rev-vdW-DF2, 29 differences between them of over 0.2 eV (0.87 on average) were 58% off, and 86% had the right sign. So rev-vdW-DF2 missed our pass mark (0.2 eV and 25%, with differences under 50% off and 85% right in sign). RPBE met it. Trends between faces are barely tested. No measured case had a halogen, a precursor or a large ligand, or was on Mo or a silicide.", "No measured case had B, Si, P, a bare cluster or a C–C scission, and the error in an energy of formation grows with each atom.", "A random 162 steps were searched again on PET-MAD alone, about three times as hard and from another seed. In rev-vdW-DF2 its top was over 0.1 eV lower (about 14% of a typical barrier) in 24, and that much higher in 11. Only 10 of the lower ones were converged saddles that lead to the products, and those were at most 0.5 eV lower.", "As a test of the program alone, VASP made r²SCAN+rVV10 single points on the same structures for 1099 steps of smaller fragments without spin. Its barriers differed from our DFT code's by a mean 0.004 eV (0.6% of their mean size), and by at most 0.03."], "outcome": "The top is a saddle that was converged on DFT's forces, with a negative curvature along its mode. DFT relaxations from its two sides gave the structures before and after it. Those could stop at 0.05 eV/Å, so either may be a shelf and no true minimum.", "top_above_the_reactants_eV": {"rev-vdW-DF2": 1.27, "r²SCAN+rVV10": 1.26, "optB88-vdW": 1.28, "RPBE": 1.25, "range": "0.03 eV, 2% of their mean size (0.02 eV without RPBE)"}, "reaction_energy_eV": {"rev-vdW-DF2": 0.67, "r²SCAN+rVV10": 0.68, "optB88-vdW": 0.63, "RPBE": 0.76, "range": "0.13 eV, 19% of their mean size (0.05 eV without RPBE)", "signs": "agree"}, "rates": {"about": "By transition-state theory, at kT/h over the highest in free energy of the top and the two sides, with no tunnelling, diffusion or count of equivalent paths. Where two fragments meet, a constant is per site, and is to be multiplied by both coverages. The adsorbate's atoms vibrate harmonically on a rigid slab, with imaginary modes and those under 50 cm⁻¹ raised to that, which understates the entropy of what is loosely bound.", "°C": [200, 300, 400], "forward": {"rev-vdW-DF2_zero_point_change_to_the_top_eV": -0.06, "rev-vdW-DF2_prefactor_over_the_top_at_300_°C_per_s": "6.8e+12", "log10_rate_constant_per_s": {"rev-vdW-DF2": [-0.1, 2.2, 3.8], "r²SCAN+rVV10": [0.0, 2.3, 3.9], "optB88-vdW": [-0.3, 2.1, 3.7], "RPBE": [0.1, 2.4, 4.0], "range": [0.4, 0.3, 0.3], "range_without_RPBE": [0.3, 0.2, 0.2]}}, "backward": {"rev-vdW-DF2_zero_point_change_to_the_top_eV": -0.04, "rev-vdW-DF2_prefactor_over_the_top_at_300_°C_per_s": "7.1e+12", "log10_rate_constant_per_s": {"rev-vdW-DF2": [6.8, 7.9, 8.7], "r²SCAN+rVV10": [7.0, 8.1, 8.8], "optB88-vdW": [6.3, 7.5, 8.3], "RPBE": [8.0, 8.8, 9.5], "range": [1.7, 1.3, 1.2], "range_without_RPBE": [0.7, 0.6, 0.5]}}}, "in_rev-vdW-DF2": {"apart": {"CCC*": "C to 2 Co and 2 Si; C to 2 Co and 1 Si (×2)", "C*": "C to 3 Co and 2 Si", "C2*": "C to 2 Co and 1 Si (×2)"}, "along_the_path": {"before": {"eV_against_the_top_on_the_structures_mesh": -1.28, "parting_C1–C2_Å": 1.41, "bonded": "C to 2 Co and 2 Si; C to 2 Co and 1 Si (×2)"}, "top": {"eV_against_the_top_on_the_structures_mesh": 0.0, "parting_C1–C2_Å": 2.12, "bonded": "C to 2 Co and 2 Si; C to 2 Co and 1 Si (×2)"}, "after": {"eV_against_the_top_on_the_structures_mesh": -0.27, "parting_C1–C2_Å": 2.79, "bonded": "C to 2 Co and 2 Si; C to 2 Co and 1 Si (×2)"}}, "at_the_top": {"bonds_to_the_slab_Å": {"C1–Si(s)": [1.8, 1.86], "C1–Co(s)": [2.05, 2.1], "C2–Co(s)": [1.92, 2.09], "C2–Si(s)": [2.13], "C3–Co(s)": [1.87, 2.26], "C3–Si(s)": [1.96]}, "own_bonds_Å": {"C2–C3": 1.36}, "bader_charge_e": -2.99, "bader_charges_e": {"C1": -1.7, "C2": -0.46, "C3": -0.83}, "work_function_eV": {"clean": 4.79, "with_it": 5.07}, "d_band_centre_of_the_bonded_atoms_when_clean_eV": -1.12, "largest_move_of_a_slab_atom_Å": 0.42, "wavenumbers_cm-1": "398i 291 387 409 445 465 544 766 1300", "structure_Å": "C1 0.00 0.00 0.50; C2 -1.69 -1.18 1.02; C3 -2.81 -0.41 1.05; Co(s) -1.59 -0.24 -0.84; Si(s) 0.51 -1.29 -0.75; Si(s) -0.15 1.76 0.18; Co(s) 1.96 0.36 0.01; Si(s) -3.36 -1.92 -0.06; Co(s) -1.17 -2.71 -0.01; Co(s) -4.14 0.42 0.03"}}, "notes_on_the_results": {"doubts": ["C* moves an atom of the slab by 0.83 Å, so it doesn't simply lie on the face as that was cut."]}, "run_times": ["a search for a fragment's poses with the learned potential PET-MAD (99 atoms): 538 s on 16 vCPUs (Intel Xeon).", "a search for a step's saddles with the learned potential PET-MAD (99 atoms): 1,645 s on 16 vCPUs (Intel Xeon).", "rev-vdW-DF2 search for a saddle and its ends in our DFT code, with the learned potential PET-MAD choosing the steps (99 atoms): 1,808 s on 16 vCPUs (Intel Xeon).", "rev-vdW-DF2 relaxation of a slab in our DFT code (96 atoms): 26 s on 16 vCPUs (AMD EPYC).", "rev-vdW-DF2 single point on a slab in our DFT code, with a search for lower electronic states, 3 runs (96 to 99 atoms): 20 to 456 s each on 16 vCPUs (AMD EPYC).", "r²SCAN+rVV10 single point on a slab in our DFT code, with a search for lower electronic states, 2 runs (96 to 99 atoms): 140 to 280 s each on 16 vCPUs (AMD EPYC, Intel Xeon).", "optB88-vdW single point on a slab in our DFT code, with a search for lower electronic states, 2 runs (96 to 99 atoms): 38 to 41 s each on 16 vCPUs (AMD EPYC).", "RPBE single point on a slab in our DFT code, with a search for lower electronic states, 2 runs (96 to 99 atoms): 33 to 47 s each on 16 vCPUs (AMD EPYC).", "searches for saddles and their ends with a learned potential, and not DFT (99 atoms): 6 s on one shared H100.", "rev-vdW-DF2 force constants of an adsorbate by finite differences in our DFT code (99 atoms): 291 s on 16 vCPUs (AMD EPYC)."]}